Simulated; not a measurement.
{"formula": "La2(SO4)3", "space_group": "C2/c", "property": "surface energy and band edges", "of": {"face": "(2 0 -1)", "termination": "half a plane of O, with O at 0.41 Å, La at 0.85 Å, O at 0.93 Å, O at 1.10 Å, S at 1.22 Å, O at 1.39 Å, SO2 at 1.63 Å, O at 1.88 Å, S at 2.05 Å, O at 2.17 Å, O at 2.34 Å, La at 2.42 Å, O at 2.86 Å, 2 O at 3.30 Å and O at 3.73 Å beneath it as cut"}, "method": {"name": "r²SCAN on a slab, with HSE06 for the band edges that are marked so", "program": "dft", "known_error": "In our tests on ten faces, ionisation energies were on average 0.4 eV off in HSE06 and 0.8 in r²SCAN, and up to 1.1 and 1.7 too low (MgO), and seven faces' affinities 0.3 and 0.4 eV off on average, and up to 0.9 and 1.2; the surface energy is untested."}, "notes": ["The band edges are the crystal's own, and leave out the face's states in the gap.", "The cut leaves half of one plane on each side, and a face that ends in a whole plane can have very different values.", "The cut breaks 10.6 La–O (2.52 to 2.72 Å) bonds per nm², for the two new faces together.", "The slab is bare and stoichiometric. A learned potential (PET-OMat) chose its cut and starting positions, from which r²SCAN relaxed it, with its middle held. A reconstruction may have been missed.", "The remaining notes are on the crystal's structure and ground state.", "The gap in r²SCAN is typically 20 to 30% too narrow, by our tests."], "caution": "Some of these results are doubtful; see the notes after them.", "structure": {"cell": {"a": 21.869, "b": 6.804, "c": 7.08, "beta": 107.32}, "sites": [["La", "8f", 0.1316, 0.1497, 0.1309], ["S", "4e", 0, 0.1637, 0.25], ["S", "8f", 0.1837, 0.3131, 0.6792], ["O", "8f", 0.0218, 0.2818, 0.1092], ["O", "8f", 0.0554, 0.0353, 0.3526], ["O", "8f", 0.1482, 0.4978, 0.6266], ["O", "8f", 0.1532, 0.1897, 0.8024], ["O", "8f", 0.1776, 0.193, 0.4997], ["O", "8f", 0.2494, 0.1505, 0.2117]], "relaxed_in": "r²SCAN", "starting_structure": "a guess, made by putting other elements into another crystal's structure, and relaxing or resizing it with learned potentials", "slab": {"atoms": 102, "thickness_A": 19.9, "surface_cell": {"a": 6.8, "b": 11.63, "gamma": 73.0}}}, "values": {"surface_energy_J_per_m2": 0.46, "ionisation_energy_eV": 8.08, "electron_affinity_eV": 2.94, "ionisation_energy_hse06_eV": 8.96, "electron_affinity_hse06_eV": 1.54, "gap_at_face_eV": 4.35, "filled_surface_states_above_valence_top_eV": 0.79, "tensile_surface_stress_averaged_over_directions_N_per_m": 0.7, "outer_atoms_move_out_from_slab_middle_A": {"O": 0.09}}, "ground_state": {"method": "r²SCAN", "program": "dft", "energy_above_hull_meV_per_atom": 0, "magnetic_order": "none"}, "notes_on_the_results": {"notes": ["Relaxing moves O atoms by up to 1.3 Å, so the values are of a face that has rearranged, and may no longer end as it was cut.", "The remaining notes are on the crystal's structure and ground state.", "Learned potentials relaxed some other structures of this formula and put them higher, and DFT didn't calculate them, so one may still be lower."]}, "run_times": {"this_property": ["The learned potential PET-OMat, first guess at the structure, which DFT may not use (34 atoms): 12 s on 4 vCPUs (AMD EPYC).", "The learned potential PET-OMat, screening and relaxations of candidate slabs, 4 runs: from 2.3 min (at most 128 atoms, 1 face) to 19 min (at most 128 atoms, 13 faces) on 16 vCPUs (AMD EPYC), summing to 31 min.", "r²SCAN relaxation in a fixed cell, 6 runs (cell with vacuum): from 17 s (34 atoms, 9 k-points, 5 steps) to 1.9 min (102 atoms, 6 k-points, 7 steps) on 16 vCPUs, summing to 5.9 min.", "r²SCAN single point, 7 runs (cell with vacuum): from 10 s (68 atoms, 6 k-points) to 48 s (102 atoms, 6 k-points) on 16 vCPUs, summing to 3.1 min.", "r²SCAN single point, 5 runs (34 atoms): from 24 s (3×3×3 k-mesh) to 36 s (9 k-points, cell with vacuum) on 4 vCPUs (Intel Xeon), summing to 2.5 min.", "r²SCAN single point with band energies, 3 runs (cell with vacuum): from 54 s (68 atoms, 9 k-points, bands at 16 k-points) to 2.0 min (102 atoms, 6 k-points, bands at 17 k-points) on 16 vCPUs (Intel Xeon), summing to 4.5 min.", "r²SCAN single point with band energies (34 atoms, 15 k-points, bands at 1 k-point): 22 s on 4 vCPUs (Intel Xeon).", "HSE06 single point with band energies (34 atoms, 15 k-points, bands at 2 k-points): 13 s on 16 vCPUs (AMD EPYC).", "HSE06 single point with band energies (34 atoms, 15 k-points, bands at 1 k-point): 28 s on 16 vCPUs (AMD EPYC).", "HSE06 single point, 3 runs (4 k-points, cell with vacuum): from 27 s (34 atoms) to 2.4 min (68 atoms) on 16 vCPUs (Intel Xeon), summing to 4.7 min.", "Together these used 14 vCPU-hours.", "These runs were for 3 cuts of its faces together."]}}